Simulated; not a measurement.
{"formula": "ZnTiSb2O6", "space_group": "Pm", "property": "Bader charges", "method": {"name": "r²SCAN, with Bader's analysis of the density", "program": "our DFT code", "known_error": "In our tests on over 100 crystals, our DFT code's and VASP's mean charges of an element differed by 0.01 e in the median, and by about 0.3 e at most, in perchlorates, where our DFT code's match a calculation with all the electrons."}, "notes": ["Sites are numbered by element in the order of the structure's list, and are given only where an element's atoms differ by 0.05 e or more.", "A Bader charge is not an oxidation state: in a salt it's usually smaller, and in an alloy it also counts how the atoms share the space.", "Our own script averages the atoms' charges, and gives any maximum of the density on a bond between two like atoms of a non-metal or metalloid to those atoms.", "The values leave out spin–orbit coupling.", "The remaining notes are on the crystal's structure and ground state.", "The gap in r²SCAN is typically 20 to 30% too narrow, by our tests."], "values": {"mean_charges_e": {"Zn": 1.38, "Ti": 2.29, "Sb": 1.96, "O": -1.26}, "charges_of_unlike_sites_e": {"O1": -1.29, "O2": -1.21, "O3": -1.27, "O4": -1.27}, "mean_basin_volumes_Å3": {"Zn": 10.0, "Ti": 7.6, "Sb": 19.3, "O": 13.9}}, "structure": {"cell": {"a": 4.679, "b": 5.447, "c": 5.498, "beta": 94.56}, "sites": [["Zn", "1a", 0, 0, 0], ["Ti", "1b", 0.0207, 0.5, 0.4679], ["Sb", "1a", 0.4331, 0, 0.6009], ["Sb", "1b", 0.4233, 0.5, 0.0648], ["O", "1a", 0.5918, 0, 0.9419], ["O", "1b", 0.6389, 0.5, 0.4183], ["O", "2c", 0.1377, 0.2478, 0.6974], ["O", "2c", 0.147, 0.2734, 0.2149]], "relaxed_in": "r²SCAN", "starting_structure": "a calculated one from the Alexandria database"}, "ground_state": {"method": "r²SCAN", "program": "our DFT code", "energy_above_hull_meV_per_atom": 81, "magnetic_order": "none"}, "run_times": {"this_property": ["Our DFT code, r²SCAN single point with Bader charges (10 atoms, 280 k-points): 36 s on 4 vCPUs (AMD EPYC)."]}}